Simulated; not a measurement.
{"formula": "KHCO3", "space_group": "P2_1/c", "property": "lattice thermal conductivity", "of": {"temperature_K": 600}, "method": {"name": "the phonons' Boltzmann equation with three-phonon, four-phonon and isotope scattering, and wave-like tunnelling between branches, on forces from r²SCAN+rVV10", "program": "The DFT code, phono3py 4.13 and FourPhonon 1.3, with our own scripts for the force constants", "known_error": "In our tests near 300 K, some in PBEsol, crystals that were too anharmonic for this method or had imaginary modes came out at 0.3 to 4 times the measured value."}, "notes": ["An element's sites are numbered in the order in which the structure lists them.", "Wavevectors q are in the reciprocal axes of the conventional cell.", "The remaining notes are on the crystal's structure and ground state.", "The gap in r²SCAN+rVV10 is typically 20 to 30% too narrow, by our tests."], "caution": "Some of these results are doubtful; see the notes after them.", "values": {"conductivity_W_per_m_K": null}, "structure": {"cell": {"a": 3.62, "b": 5.572, "c": 14.984, "beta": 105.48}, "sites": [["K", "4e", 0.0364, 0.0363, 0.166], ["H", "4e", 0.4818, 0.6948, 0.014], ["C", "4e", 0.3761, 0.5266, 0.1182], ["O", "4e", 0.2816, 0.5473, 0.1923], ["O", "4e", 0.4213, 0.7328, 0.0748], ["O", "4e", 0.4321, 0.1703, 0.5816]], "relaxed_in": "r²SCAN+rVV10", "starting_structure": "a measured one, of the deuterated compound, from the Crystallography Open Database"}, "ground_state": {"method": "r²SCAN+rVV10", "program": "dft", "energy_above_hull_meV_per_atom": 0, "magnetic_order": "none"}, "notes_on_the_results": {"notes": ["The conductivity isn't settled, since the calculation gives its phonons a mean width of 31.2% of their frequencies, counting none as over 100%, which is too wide for the method, whose limit is 8%. That width may be the method's error, since the crystal has stiff bonds, with phonons up to 2979 cm⁻¹, and where such bonds swing, as in a molecular ion, this method can overstate four-phonon scattering. Without four-phonon scattering, whose calculated rates are unsure once they are so high, the mean width would be 5.5%. The fitted force constants give no imaginary phonon.", "Much of the heat would pass by tunnelling between modes, which this method overestimates in a crystal of weakly bound layers, chains or molecules. The solution itself came to 1.03 W/(m K), as a mean over directions. That and the figures below may be far off, and count as no values. In our tests, crystals that were too anharmonic mostly came out at 0.4 to 0.9 times their measured conductivities, but CuI at 4 times. The force constants were fitted to the forces in 70 randomly displaced supercells, with Born charges found by perturbation theory with r²SCAN.", "By direction, the solution came to 0.79 W/(m K) along a, 0.89 along b and 1.71 along c, and its principal values are 0.38, 0.89 and 1.83. The lowest lies 17° from the normal to b and c. The lowest isn't settled, since much of it is tunnelling between modes, which this method overestimates across weakly bound layers or chains.", "The heat capacity is 2.59 MJ/(m³ K). In displacements as large as classical thermal motion's, the cubic forces are 20% of the harmonic ones. The strongest bonds set that figure, which says little of a loosely held atom. Over all the modes, most of which carry little heat, the phonons' widths are on average 31.2% of their frequencies, and would be 5.5% without four-phonon scattering. Four-phonon collisions make 53% of the scattering of those that carry the heat.", "Half of the heat is carried by phonons below 43 cm⁻¹, and nine tenths below 110, in a spectrum that reaches 2979 and whose widest gap runs from 1714 to 2740. Half is carried by free paths of over 2.5 nm, in modes that hold 0.58% of the heat capacity. Half is carried by phonons that are faster than 2.7 km/s, and half by those that live longer than 0.89 ps. These medians follow whichever modes still carry the heat, so more scattering can raise them.", "By frequency, in steps of 20 cm⁻¹ from zero, the shares of the heat are 14, 28, 28, 13, 6, 3, 2, 1, 1 and 1%, with 4% above 200. By branch, counted from the lowest at each wavevector, the first 6 carry 31, 20, 10, 8, 13 and 3%, and the other 66 together 15%.", "These are the 8 modes with the largest shares of the heat on this mesh of 273 wavevectors, each with its number of equivalent wavevectors, its frequency, speed and lifetime, and their joint share: branch 1 at q = (1/13, 0, 7/39), ×2, 11 cm⁻¹, 2.8 km/s, 9.7 ps, 5.3%; branch 5 at q = (0, 0, 1/3), ×2, 43 cm⁻¹, 6.1 km/s, 1.5 ps, 4.1%; branch 2 at q = (0, 1/7, 0), ×2, 24 cm⁻¹, 2.7 km/s, 5.9 ps, 3.5%; branch 2 at q = (1/13, 0, −2/13), ×2, 21 cm⁻¹, 3.5 km/s, 4.3 ps, 3.3%; branch 3 at q = (0, 1/7, 0), ×2, 43 cm⁻¹, 4.8 km/s, 1.4 ps, 2.7%; branch 2 at q = (0, 0, 1/3), ×2, 17 cm⁻¹, 3.2 km/s, 3.4 ps, 2.6%; branch 5 at q = (0, 1/7, 1/3), ×4, 56 cm⁻¹, 4.7 km/s, 0.89 ps, 2.5%; branch 1 at q = (1/13, 0, −2/13), ×2, 19 cm⁻¹, 2.7 km/s, 5.0 ps, 2.3%. The modes nearest Γ also stand for the longer waves that the mesh misses, so their shares, and those of the lowest frequencies, depend on the mesh. The four-phonon rates are sampled at random, so the lifetime and share of a mode that is scattered mostly that way can be far off.", "It would be 45% higher without four-phonon scattering, the same with one isotope of each element, and the same by relaxation times. Tunnelling between modes gives 74% of it, or 0.77 W/(m K), which is left out of the shares of the heat above. Our own correction for the longest sound waves, which phono3py's mesh samples poorly, gives 4% of the conductivity. In grains of 100 nm, whose walls scatter every phonon, it is 1.02 W/(m K), or 99% as much. That includes 0.77 W/(m K) of tunnelling, which was calculated again with the walls' scattering added to the modes' widths. Of the heat in those grains, tunnelling aside, half is carried below 45 cm⁻¹ and nine tenths below 113, and the lowest three branches carry 60%. Tunnelling isn't calculated again for the mean values without four-phonon scattering and with one isotope of each element, but is held at 0.77 W/(m K).", "By the fitted force constants, the lowest optical mode at Γ is 38 cm⁻¹, moving the atoms mostly along b, with 57% of its kinetic energy on O (32% on O1 and 13% on O2), 31% on K and 12% on C; and the lowest mode of the waves that double the cell, at q = (0, 0, 1/2), is 24 cm⁻¹, moving the atoms mostly along b, with 51% of its kinetic energy on O (21% on O1 and 15% on O2), 36% on K and 12% on C. Under 40 cm⁻¹ the fit can be off by tens of cm⁻¹, and can hide a weak instability. A mode can be low because its atoms are heavy, so these shares needn't show which atom is held most loosely.", "At 600 K its phonons are strongly damped. Heat then also shifts their frequencies, which is left out, and can change the value by a third or more. The widths and the four-phonon share may be too high, and the conductivity too low, since the crystal has stiff bonds, with phonons up to 2979 cm⁻¹, and where such bonds swing, as in a molecular ion, this method can overstate four-phonon scattering. Hydrogen's zero-point motion is large, and its effect on the force constants is left out. In our test, r²SCAN gave LiH 1.5 times its measured conductivity, and NaH 3 times a pressed pellet's.", "In its harmonic spectrum, by frozen waves, a mode at Γ or on the zone's boundary is too soft, beside the calculation's noise, to be sure of its frequency or that it's real.", "The remaining notes are on the crystal's structure and ground state.", "Its volume ends 5% smaller than in the measured structure from which it began. The calculation leaves out thermal and zero-point expansion."]}, "run_times": {"this_property": ["Drawing of randomly displaced supercells: 2 s on 4 vCPUs (AMD EPYC).", "r²SCAN+rVV10 single point, 74 runs: from 5 s (72 atoms, 4 k-points) to 19 s (120 atoms, 2×2×2 k-mesh) on 16 vCPUs, summing to 12 min.", "r²SCAN DFPT permittivity and Born charges with their ground state (24 atoms, 30 k-points, further k-points of its own for the field's response): 15 s on 16 vCPUs (AMD EPYC).", "phono3py and FourPhonon, phonon Boltzmann transport with three-phonon scattering and randomly sampled four-phonon processes, after a fit of force constants to given forces (24 atoms, 273 three-phonon q-points): 7.0 min on 16 vCPUs (AMD EPYC).", "Together these used 5.1 vCPU-hours."]}}